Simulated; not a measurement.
{"formula": "Ca3Ag2Zn2P4", "space_group": "P-3m1", "property": "relaxed structure and formation energy", "method": {"name": "r²SCAN", "program": "dft", "known_error": "On compounds other than oxides and halides in our tests, it missed measured formation enthalpies by 0.06 eV per atom and volumes by 1.6% on average. Its competing phases and elements may have used any of our builds. Put on one zero, their energies agreed within 0.13 meV per atom in nine of ten, but about one magnetic run in fifty ended in another state."}, "notes": ["A learned potential took the relaxation's first steps, and DFT finished it. No distortion of lower symmetry was looked for, except any that an order of spins or orbitals brings, so the crystal may be unstable against one.", "The hull is built from a list of measured and predicted phases of these elements, in the same method. Most of those were relaxed by a learned potential and then loosely by DFT, which in a few left the potential's cell as it was.", "In our tests the cohesive energies of 22 transition metals missed by 0.4 eV per atom on average, and a compound carries its elements' errors in proportion.", "A label such as Ca1 counts that element's sites, in the structure's order.", "Our list of phases has no other structure of this formula, so none was compared."], "caution": "Some of these results are doubtful; see the notes after them.", "structure": {"cell": {"a": 4.213, "c": 14.487}, "sites": [["Ca", "1a", 0, 0, 0], ["Ca", "2c", 0, 0, 0.2717], ["Ag", "2d", "1/3", "2/3", 0.1371], ["Zn", "2d", "1/3", "2/3", 0.5623], ["P", "2d", "1/3", "2/3", 0.3916], ["P", "2d", "1/3", "2/3", 0.8648]], "relaxed_in": "r²SCAN", "before_relaxation": {"source": "a calculated one, made by putting other elements into a structure from the Materials Project or the Crystallography Open Database and relaxing it with the learned potential PET-OMat", "space_group": "P-3m1", "cell": {"a": 4.244, "c": 14.563}, "sites": [["Ca", "1a", 0, 0, 0], ["Ca", "2c", 0, 0, 0.2735], ["Ag", "2d", "1/3", "2/3", 0.1367], ["Zn", "2d", "1/3", "2/3", 0.5631], ["P", "2d", "1/3", "2/3", 0.3918], ["P", "2d", "1/3", "2/3", 0.8627]]}}, "values": {"formation_energy_eV_per_atom": -0.821, "energy_above_hull_meV_per_atom": 42, "cohesive_energy_eV_per_atom": 3.41, "band_gap_eV": 0.0, "states_at_fermi_level_per_eV_per_atom": 0.03, "unenhanced_sommerfeld_coefficient_mJ_per_K2_per_mol_of_atoms": 0.07, "density_g_per_cm3": 4.4, "volume_Å3_per_atom": 20.24, "magnetic_order": "none", "dimensions_of_bonding": 3, "is_polar": false, "nearest_neighbours_Å": {"Ag–P": 2.43, "Zn–P": 2.47, "Ca–P": 2.99}, "neighbours": {"Ca1": "6 P at 3.12 Å and 6 Ag at 3.14 Å [CaP₆ octahedron, angles 85 to 95°]", "Ca2": "6 P (3 at 2.99 and 3 at 3.13 Å) and 3 Ag at 3.12 Å [CaP₆ octahedron, angles 84 to 93°]", "Ag": "3 P at 2.43 Å and 6 Ca (3 at 3.12 and 3 at 3.14 Å) [AgP₃ trigonal plane]", "Zn": "4 P (1 at 2.47 and 3 at 2.52 Å) and 3 Zn at 3.03 Å [ZnP₄ tetrahedron, angles 105 to 113°]", "P1": "4 Zn (1 at 2.47 and 3 at 2.52 Å) and 3 Ca at 2.99 Å", "P2": "3 Ag at 2.43 Å and 6 Ca (3 at 3.12 and 3 at 3.13 Å)"}, "shortest_distances_of_other_pairs_Å": {"Ca–Zn": 3.42, "Ca–Ca": 3.94}, "lowest_mixture_of_other_formulas": [{"formula": "CaAgP", "space_group": "P-62m", "share_of_atoms": 0.545, "formation_energy_eV_per_atom": -0.876, "structure_is_from": "the Materials Project"}, {"formula": "CaZn2P2", "space_group": "P-3m1", "share_of_atoms": 0.455, "formation_energy_eV_per_atom": -0.847, "structure_is_from": "the Materials Project"}], "energy_above_that_mixture_meV_per_atom": 42}, "notes_on_the_results": {"notes": ["The states at the Fermi level are averaged over about 0.1 eV. Its bands overlap so little that this average may be what gives it most of them, so they and the Sommerfeld coefficient are only rough.", "Through its 6 P, Ca1 shares faces with 2 Ca, edges with 6 Ca and 6 Ag, and corners with 12 Ca (Ca–P–Ca 134°) and 6 Ag. Through its 6 P, Ca2 shares a face with 1 Ca, edges with 6 Ca, 3 Ag and 3 Zn, and corners with 6 Ca (Ca–P–Ca 134°), 3 Ag and 6 Zn. Through its 3 P, Ag shares edges with 6 Ca, and corners with 6 Ca and 6 Ag (Ag–P–Ag 120°). Through its 4 P, Zn shares edges with 3 Ca and 3 Zn, and corners with 6 Ca and 6 Zn (Zn–P–Zn 113°).", "The formation energy is relative to fcc Ca, fcc Ag, hcp Zn and black P (measured enthalpies usually start from red P or else from white P, which lies higher).", "No lower state came from starting with parallel spins.", "It has no gap, as the valence and conduction bands overlap, by at least 0.15 eV.", "Its bands, in r²SCAN, touch or overlap only slightly, and that functional can close a real gap."]}, "run_times": {"relaxation_and_ground_state": ["The learned potential PET-MAD, first guess at the structure, which DFT may not use (11 atoms): 14 s on 4 vCPUs (Intel Xeon).", "r²SCAN single point, 5 runs (11 atoms): from 8 s (72 k-points, spin-polarised) to 11 s (576 k-points) on 4 vCPUs, summing to 46 s.", "r²SCAN relaxation (11 atoms, 225 k-points, 4 steps): 15 s on 4 vCPUs (AMD EPYC).", "r²SCAN single point with band energies, 4 runs (11 atoms, 225 k-points): from 7 s (bands at 20 k-points) to 89 s (bands at 407 k-points) on 4 vCPUs, summing to 2.0 min.", "Together these used 13 vCPU-minutes."]}}